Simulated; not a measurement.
{"step": "TiCpCl3* + H* → TiCl3* + CpH*", "covered_by": "H*, 19 in the cell, or 13.9 a nm²", "abbreviations": {"CpH": "cyclopentadiene, C5H6", "Cp": "cyclopentadienyl, C5H5"}, "face": "C54-TiSi₂(111)", "about": "Part of a network of reactions for the thermal atomic layer deposition of TiSi2 on itself. The slab was cut from the crystal at rev-vdW-DF2's lattice (a = 4.805, b = 8.267, c = 8.541 Å), and is 6.9 Å thick, with its lowest 42% of atoms held and Si outermost. In rev-vdW-DF2 it had the lowest surface energy of 26 endings of 9 low-index faces that aren't polar, each in its smallest cell, at chemical potentials midway between those of the film's equilibria with its two neighbouring solids. In rev-vdW-DF2's tests of this slab with Cl, CO and an adatom, a finer k-mesh than the energies' moved an energy of adsorption by up to 0.01 eV (1.1%), a wider cell (where the site was the same) by 0.006 eV (0.5%), and more held layers by 0.04 eV (3.5%), where the percentages are of those energies' mean size. The film is taken to be this form of the crystal, though it may grow in another, or be amorphous.", "method": "Plane-wave PAW DFT in our DFT code. rev-vdW-DF2 made the structures and vibrations, from starts that learned potentials proposed, and r²SCAN+rVV10, optB88-vdW and RPBE are single points on those structures. optB88-vdW is close kin to rev-vdW-DF2, so their agreement shows little. RPBE has no dispersion, so it binds large fragments too weakly, to the slab and to each other. A star marks what is adsorbed. Energies are electronic, with no zero-point energy unless they say so. PET-MAD ran with D3 dispersion. The slab is Ti24Si48, with its lowest 30 atoms held, in a cell of 1.36 nm² by 27.5 Å, with a dipole correction. Its k-mesh is 2×2 shifted for structures and 3×3 for energies, which are extrapolated from a Gaussian smearing of 0.2 eV. Each energy had a search for lower electronic states. rev-vdW-DF2's also tested for a magnet, and the other methods have spin only where it found one. In a bond or a structure the slab's atoms are marked (s) and the layer's (l), and z is from the slab's highest atom under the layer alone. Atoms count as bonded within 1.22 times the sum of their covalent radii plus 0.1 Å, and hollows of different stacking aren't told apart. Wavenumbers are with the slab held still, so by the reduced mass the stretch of a bond to one of its atoms is too low, by up to about half where that atom is much the lighter. The layer is held still too, so the stretch of a heavy atom's bond to one of its light atoms can be several times too low. The layer's copies are spectators, and whatever the equation names is added to them. Every structure has that same count, which stay whole on the slab but are arranged anew, and its energy is taken against the layer alone, as its own search arranged it, which needn't be the lowest way. What is added can squeeze the spectators into the rest of a small cell, which can cost more than on a wide face at this coverage. Only a metal atom that is added, bare or in a complex, may bond to spectators, and not if one of its ligands is their like. Any other bond to one counts as another species, and so as another step. Whether such a layer would form, or last at a process's temperature, isn't tested here. Each reactant and product is at its lowest found, in a cell of its own with the whole layer. But TiCpCl3* was sought by landing the free molecule, so a lower form may lie behind a barrier. A path may pass through such a form, and the values still count from the given one.", "the_layer_alone_in_rev-vdW-DF2": {"copies_by_their_bonds": {"H to 1 Si and 1 Ti": 13, "H to 1 Si": 6}, "it_rebuilds_the_face": "It moves atoms of the slab by up to about 1.3 Å."}, "search": "The learned potential PET-MAD began 64 scans, and refined the lowest. DFT tried 1 of its lowest paths, and a lower one may exist. Moves between sites, of the spectators too, are taken to be faster than the step.", "known_errors": ["Against 15 barriers of small molecules on Ru, Rh, Ir and NiAl, derived from measurements (three are those of functionals that match molecular beams, one of them RPBE), the mean absolute error was 0.41 eV (46% of the mean size) in rev-vdW-DF2, 0.50 (55%) in r²SCAN+rVV10, 0.35 (39%) in optB88-vdW and 0.16 (18%) in RPBE. On average rev-vdW-DF2 put the 7 from the gas 0.56 eV (77%) too low, the 5 splittings on the surface 0.29 eV (31%) too low and the 3 recombinations 0.28 eV (22%) too high. In rev-vdW-DF2, 29 differences between them of over 0.2 eV (0.87 on average) were 58% off, and 86% had the right sign. So rev-vdW-DF2 missed our pass mark (0.2 eV and 25%, with differences under 50% off and 85% right in sign). RPBE met it. Trends between faces are barely tested. No measured case had a halogen, a precursor or a large ligand, or was on Mo or a silicide.", "In all 26 whole reactions that were checked against tabulated enthalpies (of metal halides, carbonyls and RuO₄), all four methods put the way from the gaseous precursor to the film too far uphill, by a mean 1.6 to 1.9 eV a molecule (47% to 57% of the mean size). Their spread doesn't show this error, and how it's shared among the steps is unknown.", "That check is of clean faces. Among spectators only two values were checked, water's binding among O on Ru and CO's barrier to burning among O on Rh (with 0.44 of a layer, against the measured 0.5), and the mean absolute error was 0.18 eV (20% of the mean size) in rev-vdW-DF2, 0.33 (37%) in r²SCAN+rVV10, 0.18 (21%) in optB88-vdW and 0.27 (30%) in RPBE. These are too few for a pass.", "A lower arrangement may exist. A fragment that is no step's reactant has seldom had such a start.", "Of 161 random states and tops on covered faces, a search twice as long from another seed found one lower by over 0.1 eV for 29 (18%), by 1.12 eV at most, and only a higher one for 25. It found one for 1 of the 2 that had none.", "In 14 random cases with no spin in the narrower cells, VASP's r²SCAN+rVV10 gave the saddles' heights over their two ends within 0.008 eV of this program's on average (1.0% of their mean size), and 0.04 eV at worst."], "outcome": "On the lowest proposed path DFT couldn't converge this step's saddle, so the barrier is only an estimate, which may be too high or too low. The top is no stationary point: DFT relaxed it with its reacting coordinates held where PET-MAD's path was highest, and with springs on any other bond within the adsorbate that was about to part. ", "in_rev-vdW-DF2": {"apart": {"TiCpCl3*": "it lies clear of the slab", "H*": "H to 1 Si and 1 Ti"}, "at_the_top": {"bonds_to_the_slab_Å": {"Ti1–Ti(s)": [2.77], "Ti1–Si(s)": [3.09], "C6–Si(s)": [2.09], "Cl14–Si(s)": [2.32]}, "own_bonds_Å": {"C2–C4": 1.4, "C4–C6": 1.45, "C6–C8": 1.49, "C2–C10": 1.4, "C8–C10": 1.43, "Ti1–Cl12": 2.23, "Ti1–Cl13": 2.25, "Ti1–Cl14": 2.46}, "bader_charge_e": -0.28, "bader_charges_e": {"Ti1": 1.69, "C2": -0.02, "C4": -0.05, "C6": -0.43, "C8": -0.09, "C10": -0.02, "Cl12": -0.55, "Cl13": -0.59, "Cl14": -0.66}, "work_function_eV": {"the_layer_alone": 4.65, "with_it": 4.48}, "wavenumbers_cm-1": "850i 30 52 59 72 82 92 104 124 126 130 165 177 205 237 266 280 388 417 545 575 744 792 812 817 833 909 941 985 1018 1051 1055 1074 1094 1145 1236 1284 1366 1415 1450 3024 3063 3114 3146 3160", "to_the_nearest_spectators_Å": ["Ti1–H(l) 1.84", "Ti1–H(l) 2.02", "Ti1–H(l) 2.04", "H15–H(l) 1.04"]}}, "notes": ["The clean face's top is no saddle.", "Past the top further bonds part, to give TiCl2* + CpH* + Cl*, so the path doesn't end at the equation's products."], "notes_on_the_results": {"doubts": ["TiCpCl3*, with the layer, moves an atom of the slab by about 1.31 Å, so it doesn't simply lie on the face as that was cut.", "H*, with the layer, moves an atom of the slab by about 1.4 Å, so it doesn't simply lie on the face as that was cut.", "The top, with the layer, moves an atom of the slab by about 1.4 Å, so it doesn't simply lie on the face as that was cut."]}, "run_times": ["a search for a fragment's layers with the learned potential PET-MAD (104 atoms): 2,263 s on 16 vCPUs (AMD EPYC).", "anneals by molecular dynamics, and relaxations with a learned potential, and not DFT (91 atoms): 90 s on one shared H100.", "relaxations with a learned potential, and not DFT (91 atoms): 2 s on one shared H100.", "rev-vdW-DF2 relaxation of a slab in our DFT code, 5 runs (91 atoms): 52 to 65 s each on 16 vCPUs (AMD EPYC).", "rev-vdW-DF2 single point on a slab in our DFT code, with a search for lower electronic states, 3 runs (91 atoms): 29 to 456 s each on 16 vCPUs (AMD EPYC, Intel Xeon).", "a search for a fragment's poses with the learned potential PET-MAD (86 atoms): 881 s on 16 vCPUs (AMD EPYC).", "a search for a step's saddles with the learned potential PET-MAD, 2 runs (87 to 106 atoms): 4,033 to 5,750 s each on 16 vCPUs (Intel Xeon).", "a search for a fragment's poses among spectators with the learned potential PET-MAD (105 atoms): 1,045 s on 16 vCPUs (Intel Xeon).", "rev-vdW-DF2 search for a saddle and its ends in our DFT code, with the learned potential PET-MAD choosing the steps (106 atoms): 9,257 s on 16 vCPUs (AMD EPYC).", "r²SCAN+rVV10 single point on a slab in our DFT code, with a search for lower electronic states, 2 runs (91 to 106 atoms): 159 to 250 s each on 16 vCPUs (AMD EPYC, Intel Xeon).", "optB88-vdW single point on a slab in our DFT code, with a search for lower electronic states, 2 runs (91 to 106 atoms): 62 to 84 s each on 16 vCPUs (Intel Xeon).", "RPBE single point on a slab in our DFT code, with a search for lower electronic states, 2 runs (91 to 106 atoms): 37 to 55 s each on 16 vCPUs (AMD EPYC).", "rev-vdW-DF2 single point on a slab in our DFT code, with a search for lower electronic states (106 atoms): 123 s on 32 vCPUs (AMD EPYC).", "rev-vdW-DF2 force constants of an adsorbate by finite differences in our DFT code, 3 runs (106 atoms): 692 to 1,835 s each on 16 vCPUs (Intel Xeon)."]}